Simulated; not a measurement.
{"film": "CoSi2", "face": "CoSi₂(110)", "precursor": "Co(acac)2", "co_reactants": ["SiH4"], "abbreviations": {"Hacac": "acetylacetone (enol), C5H8O2", "acac": "acetylacetonate, C5H7O2"}, "about": "A calculated cycle of thermal atomic layer deposition (ALD), in growth on one face of the film itself, so it says nothing of nucleation on another material. Its values are calculated, and use a measurement only where they say so. The precursor and the process may never have been tried, and volatility wasn't calculated. * marks an adsorbed species, (g) a gas and (s) a solid. Formulas show which atoms are joined, and no multiple bonds.", "caveat": "In rev-vdW-DF2's tests of this slab with Cl, CO and an adatom, a finer k-mesh than the energies' moved an energy of adsorption by up to 0.03 eV (1.8%), a wider cell (where the site was the same) by 0.02 eV (1.3%), and more held layers by 0.03 eV (1.8%), where the percentages are of those energies' mean size.", "series": ["Thermal ALD on CoSi₂(110) with SiH4, in which the metal's precursor changes", "Thermal ALD on CoSi₂(110) from Co(acac)2, in which the co-reactant changes", "Thermal ALD from Co(acac)2 and SiH4, in which the film or its face changes"], "conditions": "Co(acac)2 at 10 Pa for 2 s, then SiH4 at 100 Pa for 10 s, each followed by 5 s in vacuum.", "method": {"slab": "The slab was cut from the crystal at rev-vdW-DF2's lattice (a = 5.349 Å), and is 7.6 Å thick, with its lowest 60% of atoms held and Co and Si outermost. In rev-vdW-DF2 its surface energy is 16% above that of the lowest face that was tried, (111), at chemical potentials midway between those of the film's equilibria with its two neighbouring solids.", "dft": "Plane-wave PAW DFT in our DFT code. Each adsorbed fragment and each step was calculated alone on a slab about 11 to 14 Å wide. Learned potentials proposed poses and paths, and rev-vdW-DF2 gave the structures and the adsorbates' harmonic vibrations. r²SCAN+rVV10, optB88-vdW and RPBE are single points on those. optB88-vdW is close kin to rev-vdW-DF2, so their agreement shows little. RPBE has no dispersion, and can leave a molecule unbound on those structures, which acts as a false barrier to its landing, so its kinetics means little for bulky precursors.", "network": "The steps were listed by rule: the loss of each ligand, the scissions of small fragments, chosen transfers of H and of ligands, and the ways to volatile products. A step outside that list may be faster. A metal complex or silane that any of our cycles doses is taken only in the pose in which it lands, even where a step makes it on the face. Some have a form that is lower by 0.2 to about 2 eV, so such a step can be far too slow. A larger ligand breaks down only by the one or two routes that a rough search with the learned potential PET-MAD found easiest, and takes H in one order. That choice matters: for one Ru precursor, adding other cycles' carbon fragments cut the growth 7 to 600 times, and the precursor's own deposition thousands of times.", "rates": "Harmonic transition-state theory, on the adsorbates' own modes less a saddle's lowest, with those under 50 cm⁻¹ raised to that, and ideal gases with their full entropy. There's no tunnelling, and equivalent paths count once. Diffusion and a molecule's landing in its adsorbed state are assumed to have no barrier. An atom joins or leaves a solid, with no barrier, as a bare adatom. On a flat face a lone one usually lies well above the solid, so the last ligand may leave more easily at a real step or island. A metal atom can also do so with one of the face's O, as at a kink, and in a further run with one halogen. Either can give etching, which may or may not be real. Where DFT's layers of a compound film's own elements, or of Al or Zn, gather into islands, atoms also pass straight between those and the solids, which can speed etching as well as growth, though a step's values are a lone adatom's. Other atoms first have to leave theirs.", "simulation": "Our own mean-field rate equations, with 15 sites a nm² and nothing fitted to measurements, ran from the clean face for up to 100 cycles. Residues can go on building up for thousands, so even a growth that isn't marked as still changing may later fall, or stop. By-products never return, one with a metal, Si or B but no C or H leaves no faster than its vapour pressure in that functional allows (where it isn't also a reactant, and the calculated solids and 100 Pa of O2 can make it up; RPBE's is often many powers of ten above the others', and can give false etching), and the face keeps its structure. In a cycle, residues stay on top and block the face, and a solid that their chemical potentials favour is only noted. The precursor was also run by itself, on the steps that all its cycles on this face share, and once more with its metal's carbides, nitrides, oxides and phosphides free to grow and one atomic layer of the film within reach. Any carbon of its own can also become graphite, with no barrier, in a third such run, and in no other. In those three its own O, and its N except on a nitride, are crowded as its other fragments are. No other solid has a surface of its own, so the model can miss the growth of an oxide that ends a real window. The cycles ended sooner only where they repeated exactly, or were very slow to integrate. Any others are marked as still changing if their deposit varied by over 5% plus 0.005 atoms a nm² in the last 30, unless they swing. A swing's mean can depend on the time steps. The metal and each calculated compound of the film's two elements can grow, with no barrier to nucleation or to mixing, though a bare metal atom reaches a compound only through its pure solid, and one atomic layer of the earlier film can react in each cycle, or in the whole of a reactant's run by itself. Many windows rest on that depth. Si or B that nothing takes up stays adsorbed, so its dose limits itself by assumption. Bare foreign adatoms that are under 1e-20 a site name no solid, unless the face also holds islands of them, or bare carbon chains.", "crowding": "A fragment's binding weakens as in DFT's layers of it, or of one with the same two or more atoms other than H, and steeply beyond the densest, which a small cell can make too sharp for a large ligand. Any other, and NH3, is raised by the layer's spreading pressure times its van der Waals footprint, and if it's volatile by at most its binding. Any attraction in DFT's layers is left out, unless single atoms gather into islands. A gas with a calculated vapour pressure counts as volatile above 1e-4 Pa, a sharp switch that can itself start or stop the growth. Only this cycle's own layers lend their curves, so another cycle on this face may crowd the same fragment differently. A molecule that may lie on top of the layer takes almost no room, so one that evaporates slowly can pile up past a layer. A metal complex's saddle is raised as its reactants are, and any other by the mean of its two sides. There are no hydrogen bonds between unlike species, so NH3 and H2O are hindered too much. In 5678 of our rev-vdW-DF2 calculations of a fragment or a saddle in a layer of another, made after this rule was chosen, the mean rise was 0.52 eV, and 0.80 eV by this rule, whose mean error was 0.50 eV (77% of the rises' mean size). 40% of those layers were of O, CO, Cl or F, and 75% on pure metals. A full layer can jam, since a step's products need their whole size in it, which can give a false lack of growth. Growth can be very sensitive to those sizes: making one residue 7% smaller cut one cycle's a hundredfold, and giving fragments that differ only in H their own sizes, in place of one, moved some onsets by over 200 K, in several functionals alike. The model also assumes that H crowds only H, that bare metal atoms crowd only each other, that a co-reactant's own O, N, halogen, Si, B, Al or Zn species crowd only each other (but for O beside a halide or oxide precursor), and that all the rest crowd each other. In DFT's layers those groups do crowd each other. The assumption stands in for a real layer's defects and for reactions on top of it, so the groups' amounts can add up to more than a real face holds. One further run has a single group. Where a layer was calculated in two cells, and its lone fragment binds more strongly in the wider one than in the narrower, that gain is left out, as is any smaller repulsion."}, "checks_against_measurements": ["This model missed our pass mark against published processes (70% of each outcome right, and temperatures within 50 K, better than guessing their median and 75% in order). So did an earlier version, whose cases guided its changes. It ran at its own doses, on flat faces, and is fitted to no case, but wasn't built blind to any. Growth counted, self-limited or not, at any temperature that the paper tried, unless one foreign solid stayed favoured. The figures are rev-vdW-DF2's. Its new cases are too few for a pass. Of 6 processes that grew the metal, it grew it in 3, but all of those are just old cases with one more dose. In 6 that grew an oxide or a nitride, it grew no metal, but nothing else either. For 7 precursors, its temperatures of decomposition were a mean 219 K from the published ones (42% of the absolute temperature; +162 K with its sign), or 120 K (23%; +40 K) if their carbon can become graphite, against 85 K for guessing their median. Many of the published ones are only upper bounds, and one is disputed. On the old cases, which are no test of the changes, it grew the metal in 19 of the 24 that did (RPBE in 4, and rev-vdW-DF2 in 2 if every adsorbate crowds every other), and wrongly in 3 of the 11 that didn't. It was off by 78 K (16%; +58 K) in 18 lowest reported temperatures of growth, against 47 K for guessing, and by 267 K (50%; +255 K) in 8 of decomposition, or 126 K (24%; +37 K) with graphite, against 86 K. Temperatures outside 50 to 650 °C count as those ends, and without graphite 9 of the 15 precursors didn't decompose below 650 °C. Most of the processes that grew the metal burn the ligands of Ru, Rh or Ir, and none confirms the model's growth from a chloride, or of a silicide or an aluminide.", "The model also missed our pass mark on published processes for Co, Cu, Ni, Pt, W and four nitrides, with no silicide or aluminide among them. They were listed beforehand, but the model was then changed after runs on closely related cycles, and a few weren't calculated. In rev-vdW-DF2 it grew the metal in 13 of 15 that did (7 if every adsorbate crowds every other, and 4 in RPBE), though two of those were only a Cu precursor's own decomposition. The count stayed at 13 until more of nitrogen's steps were added, which made it 14, but that came after these results had been seen, so the gain is no test. It grew the metal in just 2 of 12 more that had been set aside as poorer tests. It grew a conducting nitride in 2 of 10 that did, and only from 450 °C. Of 28 that gave an oxide, another nitride or nothing, it wrongly grew the conductor in 11 (4 with that crowding), and nothing in 14. With O₂ or O₃ as the only co-reactant, all 12 processes of Co, Cu, Ni and W really gave oxides, but it gave the metal in 7. It was off by a mean 122 K (23% of the absolute temperature; +89 K with its sign) in 11 lowest reported temperatures of growth, most of all on the nitrides, against 79 K for guessing their median. In 11 temperatures of decomposition, many only bounds and none on Cu or Ni, it was off by 264 K (51%; +264 K), or 135 K (26%; +84 K) with graphite, against 66 K. Those figures count as 650 °C the 2 that didn't grow below that, and the 7 that didn't decompose (1 with graphite).", "Against the tabulated enthalpies of 26 whole reactions of 12 precursors (halides, carbonyls and RuO₄), for each molecule of precursor, the mean absolute error was 1.57 eV (47% of the mean size) in rev-vdW-DF2, 1.59 (47%) in r²SCAN+rVV10, 1.94 (57%) in optB88-vdW and 1.76 (52%) in RPBE. Every one was too far uphill in every method, so the methods' spread doesn't show this error. VASP repeated three of them in all but RPBE, and was a further 0.05 to 0.36 eV uphill (2% to 13% of the error). In rev-vdW-DF2, 93 differences between them of over 0.3 eV (5.1 on average) were 15% off, and 95% had the right sign. So rev-vdW-DF2 missed our pass mark (0.5 eV and 15%). For 3 that burn two precursors' ligands, the mean absolute error was 5.53 eV (8.9% of the mean size) in rev-vdW-DF2, 4.46 (7.1%) in r²SCAN+rVV10, 5.67 (9.1%) in optB88-vdW and 4.88 (7.8%) in RPBE. So rev-vdW-DF2 missed our pass mark (the same).", "Against 15 barriers of small molecules on Ru, Rh, Ir and NiAl, derived from measurements (three are those of functionals that match molecular beams, one of them RPBE), the mean absolute error was 0.41 eV (46% of the mean size) in rev-vdW-DF2, 0.50 (55%) in r²SCAN+rVV10, 0.35 (39%) in optB88-vdW and 0.16 (18%) in RPBE. On average rev-vdW-DF2 put the 7 from the gas 0.56 eV (77%) too low, the 5 splittings on the surface 0.29 eV (31%) too low and the 3 recombinations 0.28 eV (22%) too high. In rev-vdW-DF2, 29 differences between them of over 0.2 eV (0.87 on average) were 58% off, and 86% had the right sign. So rev-vdW-DF2 missed our pass mark (0.2 eV and 25%, with differences under 50% off and 85% right in sign). RPBE met it. Trends between faces are barely tested. No measured case had a halogen, a precursor or a large ligand, or was on Mo or a silicide.", "Against 9 binding energies of H, O and small molecules on Ru, Rh and Ir, derived from measurements, the mean absolute error was 0.33 eV (29% of the mean size) in rev-vdW-DF2, 0.49 (43%) in r²SCAN+rVV10, 0.33 (29%) in optB88-vdW and 0.29 (25%) in RPBE. In rev-vdW-DF2, all of them were too strong. RPBE's error is mostly that of NH₃ and two alkanes, which it binds too weakly or not at all. In rev-vdW-DF2, 7 differences between them of over 0.2 eV (0.61 on average) were 25% off, and 100% had the right sign. So rev-vdW-DF2 missed our pass mark (0.2 eV and 25%, with differences under 50% off and 85% right in sign). Trends between faces are barely tested. No measured case had a halogen, a precursor or a large ligand, or was on Mo or a compound."], "this_network": {"fragments": 80, "steps": {"with a saddle": 105, "with an estimated top": 2, "dropped, since a fragment of theirs falls apart by itself": 1}, "layers": 15}, "how_steps_are_given": "Each functional's list is the reaction energy and the barrier (electronic, in eV), and log10 of the rate constant per second at 200, 300 and 400 °C. All are for the bare face, and count from reactants that lie apart, so crowding changes them. A rate is the constant times each reactant's coverage, and a landing's is for one site at its dose's pressure. The bonds and the prefactor are rev-vdW-DF2's, and the prefactor goes with the electronic barrier at 300 °C. The lists of fastest steps rank only scissions, chosen transfers and desorption, and not additions or most other reverse steps, which may be faster.", "cycle": {"simulation": "rev-vdW-DF2's at 400 °C", "outcome": "no growth of CoSi2, with solid SiC favoured", "route": "A closed route for one unit of film, which doesn't run at any useful rate. It's pieced together from the commonest steps in any of that simulation's cycles, with a preference for taking up a co-reactant and for ordinary by-products.", "net": {"reaction": "Co(acac)2(g) + 2 SiH4(g) → CoSi2(s) + 6/5 CH2CCCCH2(g) + 4 CO(g) + 43/5 H2(g)", "electronic energy, and free energy at 200, 300 and 400 °C with each gas at 1 bar, in eV": {"rev-vdW-DF2": [8.81, 0.22, -1.26, -2.76], "r²SCAN+rVV10": [10.44, 1.85, 0.37, -1.12], "optB88-vdW": [8.93, 0.34, -1.14, -2.64], "RPBE": [7.86, -0.73, -2.21, -3.7]}, "agreement": "The functionals disagree on the sign at 300 °C, where they differ by up to 2.58 eV, or 207% of its mean size.", "by_other_methods": {"about": "Enthalpy at 298 K, partly from measurement. The gases and the solid's free atoms are in each method, in Gaussians, with rev-vdW-DF2's vibrations. The atoms condense by their elements' measured enthalpies of sublimation (CRC Handbook, 2000), and a compound forms from its elements in rev-vdW-DF2. It has no spin–orbit coupling, whose lowering of a heavy atom would put deposition further downhill. No rate or simulation uses it. Against the tabulated enthalpies of 12 reductions of gaseous halides and oxides by H₂, the mean absolute error was 0.46 eV (20% of the mean size) in ωB97M-V, 0.55 (23%) in ωB97M(2) and 0.35 (15%) in CCSD(T). So ωB97M-V missed our pass mark (0.5 eV and 15%). On the 26 reactions by which the slabs' methods were checked, the mean absolute error was 0.72 eV (21% of the mean size) in ωB97M-V, 0.85 (25%) in ωB97M(2) and 0.32 (9.4%) in CCSD(T). On the 3 that burn ligands, the mean absolute error was 1.68 eV (2.7% of the mean size) in ωB97M-V, 1.68 (2.7%) in ωB97M(2) and 0.32 (2.1%) in CCSD(T) (on the 1 that gave a value). No scored case had Rh or Ir. The double hybrid ωB97M(2) can break down on Ni and Co complexes: it gives 4.0 eV for Ni(CO)4 → Ni + 4 CO, over twice CCSD(T)'s 1.9. No scored case had Co.", "enthalpy_at_25_°C_eV": {"ωB97M-V": 7.46, "ωB97M(2)": 7.47}}}, "doses": [{"dose": "Co(acac)2", "sum": "Co(acac)2(g) + 2 Si* → CoSi2(s) + 6/5 CH2CCCCH2(g) + 4/5 CH2CCCCH* + 17/5 H2(g) + 4 O*", "steps": [{"step": "Co(acac)2(g) → Co(acac)2*", "rev-vdW-DF2": [-3.08, 0.0, 3.7, 3.7, 3.6], "r²SCAN+rVV10": [-3.24, 0.0, 3.7, 3.7, 3.6], "optB88-vdW": [-3.13, 0.0, 3.7, 3.7, 3.6], "RPBE": [-0.18, 0.0, -2.6, -2.8, -2.9]}, {"step": "Co(acac)2* → Co(acac)* + acac*", "rev-vdW-DF2": [-1.63, 0.94, 3.5, 5.3, 6.5], "r²SCAN+rVV10": [-1.48, 0.51, 8.1, 9.1, 9.7], "optB88-vdW": [-1.41, 0.9, 4.0, 5.6, 6.8], "RPBE": [-1.59, 0.23, 11.1, 11.5, 11.8], "bonds_at_the_saddle": "Co–O 2.28 Å", "log10_prefactor": 13.6}, {"step": "Co(acac)* → Co(CH3C(O)CC(CH3)O)* + H*", "note": "Its top is the highest of several saddles.", "rev-vdW-DF2": [-0.03, 0.65, 6.7, 7.8, 8.6], "r²SCAN+rVV10": [-0.09, 0.73, 5.8, 7.1, 8.0], "optB88-vdW": [0.02, 0.7, 6.1, 7.4, 8.2], "RPBE": [-0.14, 0.53, 8.0, 8.9, 9.6], "bonds_at_the_saddle": "C–H 1.11 Å", "log10_prefactor": 13.5}, {"step": "Co(CH3C(O)CC(CH3)O)* → Co* + CH3C(O)CC(CH3)O*", "rev-vdW-DF2": [-0.48, 0.37, 8.7, 9.4, 9.9], "r²SCAN+rVV10": [-0.53, 0.36, 8.7, 9.4, 9.9], "optB88-vdW": [-0.57, 0.3, 9.3, 9.9, 10.3], "RPBE": [-0.43, 0.15, 10.9, 11.2, 11.5], "bonds_at_the_saddle": "Co–C 2.70 Å", "log10_prefactor": 12.6}, {"step": "acac* → CH3C(O)CC(CH3)O* + H*", "rev-vdW-DF2": [0.21, 0.66, 8.1, 9.1, 9.8], "r²SCAN+rVV10": [0.15, 0.7, 7.6, 8.6, 9.4], "optB88-vdW": [0.2, 0.67, 7.9, 8.9, 9.7], "RPBE": [0.23, 0.73, 7.3, 8.4, 9.2], "bonds_at_the_saddle": "C–H 1.88 Å", "log10_prefactor": 14.8}, {"step": "CH3C(O)CC(CH3)O* → CH3CCC(CH3)O* + O*", "times": "2", "rev-vdW-DF2": [-0.99, 0.58, 7.4, 8.4, 9.2], "r²SCAN+rVV10": [-1.04, 0.54, 7.8, 8.8, 9.5], "optB88-vdW": [-1.01, 0.68, 6.2, 7.5, 8.4], "RPBE": [-1.11, 0.47, 8.6, 9.4, 10.0], "bonds_at_the_saddle": "C–O 1.72 Å", "log10_prefactor": 13.5}, {"step": "CH3CCC(CH3)O* → CH3CCCCH3* + O*", "times": "2", "rev-vdW-DF2": [-0.79, 0.74, 4.8, 6.1, 7.0], "r²SCAN+rVV10": [-0.84, 0.65, 5.8, 6.9, 7.6], "optB88-vdW": [-0.82, 0.85, 3.7, 5.2, 6.2], "RPBE": [-0.79, 1.11, 0.9, 2.8, 4.2], "bonds_at_the_saddle": "C–O 1.54 Å", "log10_prefactor": 12.6}, {"step": "CH3CCCCH3* → CH3CCCCH2* + H*", "times": "2", "rev-vdW-DF2": [0.08, 0.54, 7.4, 8.2, 8.7], "r²SCAN+rVV10": [-0.12, 0.38, 9.2, 9.6, 10.0], "optB88-vdW": [0.07, 0.65, 6.2, 7.2, 7.9], "RPBE": [0.29, 0.95, 3.1, 4.6, 5.7], "bonds_at_the_saddle": "C–H 1.56 Å", "log10_prefactor": 12.9}, {"step": "CH3CCCCH2* → CH2CCCCH2* + H*", "times": "2", "rev-vdW-DF2": [0.37, 0.73, 6.2, 7.3, 8.0], "r²SCAN+rVV10": [0.3, 0.74, 6.0, 7.2, 8.0], "optB88-vdW": [0.51, 0.88, 4.5, 5.9, 6.9], "RPBE": [0.69, 1.02, 3.0, 4.7, 5.9], "bonds_at_the_saddle": "C–H 1.72 Å", "log10_prefactor": 13.6}, {"step": "CH2CCCCH2* → CH2CCCCH* + H*", "times": "4/5", "rev-vdW-DF2": [0.18, 0.6, 7.4, 8.4, 9.0], "r²SCAN+rVV10": [0.01, 0.55, 8.0, 8.8, 9.4], "optB88-vdW": [0.26, 0.67, 6.7, 7.8, 8.6], "RPBE": [0.29, 0.75, 5.9, 7.1, 8.0], "bonds_at_the_saddle": "C–H 1.73 Å", "log10_prefactor": 13.7}, {"step": "CH2CCCCH2* → CH2CCCCH2(g)", "times": "6/5", "rev-vdW-DF2": [3.3, 3.3, -14.8, -8.8, -4.6], "r²SCAN+rVV10": [3.72, 3.72, -19.3, -12.5, -7.8], "optB88-vdW": [3.14, 3.14, -13.1, -7.4, -3.4], "RPBE": [1.86, 1.86, 0.5, 3.9, 6.2], "log10_prefactor": 20.2}, {"step": "2 H* → H2*", "times": "17/5", "rev-vdW-DF2": [0.13, 0.34, 10.7, 11.4, 11.8], "r²SCAN+rVV10": [0.29, 0.49, 9.2, 10.1, 10.7], "optB88-vdW": [0.09, 0.34, 10.7, 11.4, 11.8], "RPBE": [0.07, 0.31, 11.1, 11.7, 12.1], "bonds_at_the_saddle": "H–H 1.38 Å", "log10_prefactor": 14.4}, {"step": "H2* → H2(g)", "times": "17/5", "rev-vdW-DF2": [0.39, 0.39, 11.3, 11.8, 12.2], "r²SCAN+rVV10": [0.52, 0.52, 9.9, 10.7, 11.2], "optB88-vdW": [0.36, 0.36, 11.6, 12.1, 12.4], "RPBE": [0.22, 0.22, 13.0, 13.1, 13.1], "log10_prefactor": 15.3}, {"step": "Co* → Co(s)", "reaction_energy_eV": {"rev-vdW-DF2": 1.18, "r²SCAN+rVV10": 1.08, "optB88-vdW": 1.07, "RPBE": 1.26}}, {"step": "1/2 Co(s) + Si* → 1/2 CoSi2(s)", "times": "2", "reaction_energy_eV": {"rev-vdW-DF2": -0.68, "r²SCAN+rVV10": -0.55, "optB88-vdW": -0.61, "RPBE": -0.56}}]}, {"dose": "SiH4", "sum": "4/5 CH2CCCCH* + 2 SiH4(g) + 4 O* → 4 CO(g) + 26/5 H2(g) + 2 Si*", "steps": [{"step": "CH2CCCCH* → CH2CCC* + CH*", "times": "4/5", "rev-vdW-DF2": [0.23, 1.3, 0.3, 2.6, 4.3], "r²SCAN+rVV10": [0.05, 1.39, -0.7, 1.8, 3.6], "optB88-vdW": [0.2, 1.17, 1.7, 3.8, 5.3], "RPBE": [0.09, 1.16, 1.7, 3.8, 5.3], "bonds_at_the_saddle": "C–C 2.39 Å", "log10_prefactor": 14.0}, {"step": "CH2CCC* → CH2C* + C2*", "times": "4/5", "rev-vdW-DF2": [0.79, 1.68, -3.9, -0.9, 1.3], "r²SCAN+rVV10": [0.79, 1.7, -4.2, -1.1, 1.1], "optB88-vdW": [0.6, 1.6, -3.0, -0.2, 1.9], "RPBE": [0.72, 1.64, -3.5, -0.6, 1.5], "bonds_at_the_saddle": "C–C 2.31 Å", "log10_prefactor": 13.9}, {"step": "SiH4(g) → SiH3* + H*", "times": "2", "note": "No minimum was found for SiH4*, whose pieces stand for it.", "rev-vdW-DF2": [-1.28, 0.0, 5.2, 5.1, 5.1], "r²SCAN+rVV10": [-1.64, 0.0, 5.2, 5.1, 5.1], "optB88-vdW": [-1.17, 0.0, 5.2, 5.1, 5.1], "RPBE": [-0.72, 0.0, 5.2, 5.1, 5.1]}, {"step": "CH2C* → CHC* + H*", "times": "4/5", "rev-vdW-DF2": [0.41, 1.16, 2.1, 4.0, 5.4], "r²SCAN+rVV10": [0.14, 0.96, 4.3, 5.8, 6.9], "optB88-vdW": [0.56, 1.36, 0.0, 2.3, 3.9], "RPBE": [0.53, 1.21, 1.6, 3.6, 5.1], "bonds_at_the_saddle": "C–H 1.55 Å", "log10_prefactor": 14.3}, {"step": "CHC* → C2* + H*", "times": "4/5", "rev-vdW-DF2": [0.43, 1.29, 0.8, 3.1, 4.6], "r²SCAN+rVV10": [0.31, 1.4, -0.4, 2.0, 3.7], "optB88-vdW": [0.41, 1.31, 0.6, 2.9, 4.5], "RPBE": [0.49, 1.3, 0.7, 2.9, 4.5], "bonds_at_the_saddle": "C–H 1.61 Å", "log10_prefactor": 14.4}, {"step": "C2* → 2 C*", "times": "8/5", "rev-vdW-DF2": [0.64, 1.59, -3.5, -0.6, 1.4], "r²SCAN+rVV10": [0.49, 1.84, -6.2, -2.8, -0.5], "optB88-vdW": [0.66, 1.55, -3.1, -0.3, 1.7], "RPBE": [0.55, 1.69, -4.5, -1.5, 0.7], "bonds_at_the_saddle": "C–C 2.17 Å", "log10_prefactor": 13.3}, {"step": "SiH3* → SiH2* + H*", "times": "2", "rev-vdW-DF2": [0.03, 0.17, 11.9, 12.2, 12.4], "r²SCAN+rVV10": [-0.13, 0.16, 12.1, 12.3, 12.5], "optB88-vdW": [0.15, 0.2, 11.6, 11.9, 12.2], "RPBE": [0.06, 0.19, 11.7, 12.0, 12.3], "bonds_at_the_saddle": "Si–H 2.33 Å", "log10_prefactor": 13.7}, {"step": "SiH2* → SiH* + H*", "times": "2", "rev-vdW-DF2": [-0.36, 0.02, 12.9, 12.9, 12.9], "r²SCAN+rVV10": [-0.53, 0.0, 13.0, 13.1, 13.1], "optB88-vdW": [-0.28, 0.09, 12.2, 12.3, 12.4], "RPBE": [-0.4, 0.0, 13.0, 13.1, 13.1], "bonds_at_the_saddle": "Si–H 2.02 Å", "log10_prefactor": 13.1}, {"step": "SiH* → Si* + H*", "times": "2", "rev-vdW-DF2": [0.36, 0.63, 7.0, 8.1, 8.9], "r²SCAN+rVV10": [0.41, 0.77, 5.5, 6.9, 7.9], "optB88-vdW": [0.27, 0.56, 7.8, 8.8, 9.5], "RPBE": [0.41, 0.68, 6.4, 7.7, 8.5], "bonds_at_the_saddle": "Si–H 2.20 Å", "log10_prefactor": 13.7}, {"step": "CH* + O* → HCO*", "times": "4", "rev-vdW-DF2": [1.52, 1.95, -7.4, -3.8, -1.3], "r²SCAN+rVV10": [1.79, 2.25, -10.7, -6.5, -3.6], "optB88-vdW": [1.5, 1.96, -7.5, -3.9, -1.4], "RPBE": [1.47, 2.02, -8.1, -4.4, -1.8], "bonds_at_the_saddle": "C–O 1.76 Å", "log10_prefactor": 13.3}, {"step": "HCO* → CO* + H*", "times": "4", "rev-vdW-DF2": [-0.49, 0.72, 6.4, 7.7, 8.6], "r²SCAN+rVV10": [-0.57, 0.77, 6.0, 7.3, 8.3], "optB88-vdW": [-0.44, 0.79, 5.8, 7.2, 8.2], "RPBE": [-0.67, 0.61, 7.6, 8.7, 9.4], "bonds_at_the_saddle": "C–H 1.13 Å", "log10_prefactor": 14.1}, {"step": "CO* → CO(g)", "times": "4", "rev-vdW-DF2": [1.72, 1.72, -1.8, 1.2, 3.3], "r²SCAN+rVV10": [1.85, 1.85, -3.2, 0.1, 2.4], "optB88-vdW": [1.71, 1.71, -1.7, 1.3, 3.4], "RPBE": [1.39, 1.39, 1.7, 4.1, 5.8], "log10_prefactor": 16.3}, {"step": "C* + H* → CH*", "times": "16/5", "rev-vdW-DF2": [-0.91, 0.87, 4.3, 5.9, 7.0], "r²SCAN+rVV10": [-0.86, 1.02, 2.8, 4.7, 6.0], "optB88-vdW": [-0.91, 0.89, 4.2, 5.8, 6.9], "RPBE": [-0.96, 0.9, 4.0, 5.7, 6.8], "bonds_at_the_saddle": "C–H 1.75 Å", "log10_prefactor": 13.6}, {"step": "2 H* → H2*", "times": "26/5", "values": "as above"}, {"step": "H2* → H2(g)", "times": "26/5", "values": "as above"}]}]}, "competing_reactions": {"fastest_steps_of_each_reactant_and_ligand": {"Co(acac)2*": [{"step": "Co(acac)2* → Co(acac)* + acac*", "values": "as above"}, {"step": "Co(acac)2* → Co(CH3C(O)CC(CH3)O)(acac)* + H*", "rev-vdW-DF2": [0.56, 1.27, 2.1, 4.2, 5.6], "r²SCAN+rVV10": [0.66, 1.43, 0.4, 2.8, 4.5], "optB88-vdW": [0.7, 1.3, 1.8, 3.9, 5.5], "RPBE": [0.32, 1.31, 1.7, 3.8, 5.4], "bonds_at_the_saddle": "C–H 1.83 Å", "log10_prefactor": 15.4}, {"step": "Co(acac)2* + H* → Co(acac)* + Hacac*", "note": "Its top isn't a converged saddle, but is held where a learned potential's was.", "rev-vdW-DF2": [-1.21, -9.1, -5.1, -2.4], "r²SCAN+rVV10": [-0.93, 2.24, -10.4, -6.3, -3.3], "optB88-vdW": [-0.95, 2.11, -9.0, -5.1, -2.3], "RPBE": [-1.01, 1.92, -6.9, -3.4, -0.9], "log10_prefactor": 13.5}, {"step": "Co(acac)2* → Co(acac)2(g)", "rev-vdW-DF2": [3.08, 3.08, -11.7, -6.0, -2.0], "r²SCAN+rVV10": [3.24, 3.24, -13.3, -7.3, -3.2], "optB88-vdW": [3.13, 3.13, -12.1, -6.4, -2.3], "RPBE": [0.18, 0.18, 13.0, 13.1, 13.1], "log10_prefactor": 21.1}], "acac*": [{"step": "acac* → CH3C(O)CC(CH3)O* + H*", "values": "as above"}, {"step": "acac* → CH3C(CH)O* + CH3CO*", "rev-vdW-DF2": [-0.03, 0.61, 7.5, 8.6, 9.4], "r²SCAN+rVV10": [-0.15, 0.64, 7.2, 8.3, 9.1], "optB88-vdW": [-0.02, 0.61, 7.6, 8.6, 9.4], "RPBE": [-0.21, 0.52, 8.5, 9.4, 10.1], "bonds_at_the_saddle": "C–C 2.16 Å", "log10_prefactor": 14.0}, {"step": "acac* → CH3CCHC(CH3)O* + O*", "rev-vdW-DF2": [-1.22, 0.56, 7.6, 8.5, 9.2], "r²SCAN+rVV10": [-1.37, 0.56, 7.5, 8.5, 9.2], "optB88-vdW": [-1.24, 0.59, 7.2, 8.2, 8.9], "RPBE": [-1.21, 0.67, 6.4, 7.5, 8.4], "bonds_at_the_saddle": "C–O 1.78 Å", "log10_prefactor": 13.4}]}, "the_precursor_alone": {"about": "One dose and purge of the precursor on the clean face at 400 °C, in rev-vdW-DF2's simulation.", "gases_given_off_less_taken_up_per_nm2": {"H2(g)": 4.1, "Co(acac)2(g)": -1.1, "C2H2(g)": 0.23, "CH3CCH(g)": 0.22}, "left_on_each_nm2": {"Si*": 7.1, "O*": 4.2, "Co*": 3.9, "CH2CCCCH*": 1.5, "CH2CCC*": 0.47, "C2*": 0.13}, "one_of_its_routes": "Co(acac)2(g) → Co* + 2 CH2CCCCH* + 4 H2(g) + 4 O*", "steps": [{"step": "Co(acac)2(g) → Co(acac)2*", "values": "as above"}, {"step": "Co(acac)2* → Co(acac)* + acac*", "values": "as above"}, {"step": "Co(acac)* → Co(CH3C(O)CC(CH3)O)* + H*", "values": "as above"}, {"step": "Co(CH3C(O)CC(CH3)O)* → Co* + CH3C(O)CC(CH3)O*", "values": "as above"}, {"step": "acac* → CH3C(O)CC(CH3)O* + H*", "values": "as above"}, {"step": "CH3C(O)CC(CH3)O* → CH3CCC(CH3)O* + O*", "times": "2", "values": "as above"}, {"step": "CH3CCC(CH3)O* → CH3CCCCH3* + O*", "times": "2", "values": "as above"}, {"step": "CH3CCCCH3* → CH3CCCCH2* + H*", "times": "2", "values": "as above"}, {"step": "CH3CCCCH2* → CH2CCCCH2* + H*", "times": "2", "values": "as above"}, {"step": "CH2CCCCH2* → CH2CCCCH* + H*", "times": "2", "values": "as above"}, {"step": "2 H* → H2*", "times": "4", "values": "as above"}, {"step": "H2* → H2(g)", "times": "4", "values": "as above"}]}, "by_thermodynamics": {"about": "Each reactant's most favourable overall reaction by itself or with the film, whatever its rate, among the calculated solids and this network's gases, by rev-vdW-DF2's free energy at 300 °C.", "Co(acac)2": {"reaction": "13 CoSi2(s) + Co(acac)2(g) → 14 CoSi(s) + 2 SiO2(s) + 10 SiC(s) + 7 H2(g)", "electronic energy, and free energy at 200, 300 and 400 °C with each gas at 1 bar, in eV": {"rev-vdW-DF2": [-13.3, -16.89, -17.33, -17.77], "r²SCAN+rVV10": [-13.36, -16.95, -17.39, -17.83], "optB88-vdW": [-13.88, -17.47, -17.92, -18.35], "RPBE": [-9.16, -12.75, -13.19, -13.63]}, "agreement": "The functionals agree on the sign at 300 °C, where they differ by up to 4.73 eV, or 29% of its mean size."}, "SiH4": {"reaction": "SiH4(g) → Si(s) + 2 H2(g)", "electronic energy, and free energy at 200, 300 and 400 °C with each gas at 1 bar, in eV": {"rev-vdW-DF2": [-0.24, -0.74, -0.84, -0.94], "r²SCAN+rVV10": [-0.18, -0.69, -0.78, -0.88], "optB88-vdW": [-0.2, -0.7, -0.8, -0.9], "RPBE": [0.0, -0.51, -0.6, -0.7]}, "agreement": "The functionals agree on the sign at 300 °C, where they differ by up to 0.24 eV, or 32% of its mean size."}}, "decomposition_in_the_gas": {"method": "Single points in Gaussian bases in our DFT code, on PBE0-D3(BJ) structures, for the single steps that a search with the learned potential OrbMol-v2 found likeliest. Saddles have transition-state theory's rates, and bonds that break without one a ceiling, from rejoining at every collision. The rates are for 10 Pa of the vapour in 100 Pa of N2, and are forward ones alone, so less is lost where the products rejoin. Surfaces, chains and routes of several steps aren't counted, and can be far faster. Against 5 measured rates of silanes' and aluminium alkyls' eliminations at high pressure, the rates were off by a mean factor of 18.1 in ωB97M-V, 19.8 in PBE0-D3(BJ) and 86.0 in r²SCAN-D4. As free-energy barriers, in ωB97M-V, 8 differences between them of over 0.2 eV (0.68 on average) were 29% off, and 100% had the right sign. So ωB97M-V missed our pass mark (tenfold, with differences under 50% off and 85% right in sign). No transition metal's rate was checked, nor the slowing at low pressure. These rates aren't in the simulation.", "Co(acac)2": {"fastest_at_400_°C": "Co(acac)2 → Co(acac)(CH3) + CH3C(O)CHCO", "log10 of a ceiling on the calculated channels' forward rate per second at 200, 300 and 400 °C": {"ωB97M-V": [-13.3, -8.4, -4.9], "PBE0-D3(BJ)": [-13.6, -8.6, -5.1], "r²SCAN-D4": [-11.6, -6.2, -3.0], "ωB97M(2)": [-12.9, -8.0, -4.6]}}, "SiH4": {"fastest_at_400_°C": "SiH4 → SiH2 + H2", "doubts": ["This molecule is one of the check's. At 837 °C and high pressure, ωB97M-V's rate for single molecules is 7.4 times too slow."], "log10 of the calculated channels' forward rate per second at 200, 300 and 400 °C": {"ωB97M-V": [-13.9, -9.4, -6.3], "PBE0-D3(BJ)": [-14.8, -10.2, -6.9], "r²SCAN-D4": [-15.2, -10.5, -7.2], "ωB97M(2)": [-14.9, -10.2, -7.0], "CCSD(T)": [-14.4, -9.8, -6.7]}}}}, "simulated_growth": {"about": "Simulated every 25 °C. Growth is the metal's atoms a nm² in the last cycle, and counts from 0.15. It's unlimited, as in chemical vapour deposition, if it's over 30 or if a dose of the precursor by itself still deposits over a quarter as much after 200 to 1,900 s of it, on the shared steps, which lack any traps or routes that this cycle's add. That deposit may then still be changing, by tenfold or more. What one reactant deposits otherwise is named at about that share, and etching is a net loss of the metal. Such rates assume an endless supply of gas. Self-limited growth needn't be saturated, since the cycle may clear the residues that stop a reactant by itself. A window is where growth is self-limited, the metal's share of the deposit is within 9 at.% of the film's, the precursor doesn't go on depositing with its residues, and no foreign solid is named. One is named only if it's favoured at the end of every dose (in unlimited growth, of the precursor's), among the elements and the incomplete set of compounds, nearly all binary, that were calculated. The face also has to hold over one atom a nm² of each of its foreign elements, even if only in whole ligands, so a solid may be favoured within a window too. Of several, the one that gains most for each of its atoms is named, though another may be more stable. All four functionals put every checked deposition from a halide, a carbonyl or RuO4 too far uphill, by about half of its enthalpy's mean size, so a lack of growth, or etching, may be false even where they agree.", "doubt": "The precursor's carbon has no sink in the model's main runs, so any that stays shuts the face, and limits the growth by assumption. A lack of deposition by the precursor alone, or a window's upper end, is therefore no sign that it's stable. In the other limit, if its carbon can also become graphite with no barrier, which may be too easy, the precursor alone still stops up to 650 °C in rev-vdW-DF2. Other residues, or fragments that don't reach bare C, can still shut the face, so that is no sign of stability either. Each functional takes free Co(acac)2 at its own lowest spin, with 1 unpaired electron in rev-vdW-DF2, but 3 in r²SCAN+rVV10. On the face they all began from rev-vdW-DF2's spin, so one that favours another may bind it too weakly, by up to several tenths of an eV.", "rev-vdW-DF2": {"outcomes": {"50 to 175 °C": "no growth of CoSi2, with solid C favoured", "200 to 500 °C": "no growth of CoSi2, with solid SiC favoured", "525 to 650 °C": "no growth of CoSi2, with solid C favoured"}, "°C": [100, 150, 200, 250, 300, 350, 400], "Co in a cycle": [0, 0, 0, 0, 0, 0, 0], "Si in a cycle": [0.0091, 0, 0, 0, 0, 0, 0], "Co from the precursor alone, with no sink for its carbon": [0, 0, 0, 0, 0, 0, 0], "Co from the precursor alone, if its residues can form solids, and its carbon graphite, with no barrier": [0, 0, 0, 0, 0, 0.019, 0.0069], "still_changing_in_the_last_cycle": "100 and 550 to 600 °C", "C left in broken ligands by its first dose": [20, 19, 15, 9.4, 9.5, 9.6, 9.5], "at_400_°C_where_the_cycles_give_no_growth": {"left_on_each_nm2": {"Si*": 15, "O*": 4.2, "CH2CCC*": 1.7, "C2*": 1.0}, "most_limiting_step": "None was confirmed. Making CH2CCCCH2* → CH2CCCCH2(g) ten times faster both ways raises the growth a few cycles later from 2.5e-06 to 5.9e-06, the most of 30 tried that pile up no residue, but that gain fades. Over the last 20 of 200 more cycles the mean growth is 3.4e-07 with that haste, and 1.8e-07 without. No other step was followed so long."}}, "r²SCAN+rVV10": {"outcomes": {"50 °C": "no growth of CoSi2, with solid SiO2 favoured", "75 to 625 °C": "no growth of CoSi2, with solid SiC favoured", "650 °C": "no growth of CoSi2, with solid C favoured"}, "°C": [100, 150, 200, 250, 300, 350, 400], "Co in a cycle": [0, 0, 0, 0, 0, 0, 0], "Si in a cycle": [0, 0, 0, 0, 0, 0, 0], "Co from the precursor alone, with no sink for its carbon": [0, 0, 0, 0, 0, 0, 0], "Co from the precursor alone, if its residues can form solids, and its carbon graphite, with no barrier": [0, 0, 0, 0, 0, 0, 0.015], "still_changing_in_the_last_cycle": "75 °C", "C left in broken ligands by its first dose": [12, 12, 10, 10, 10, 10, 9.7], "at_400_°C_where_the_cycles_give_no_growth": {"left_on_each_nm2": {"Si*": 15, "O*": 4.7, "CH2CCC*": 1.4, "C2*": 1.4}, "most_limiting_step": "The face is still slowly filling with C and O, of which the doses remove less than they bring."}}, "optB88-vdW": {"outcomes": {"50 to 150 °C": "no growth of CoSi2, with solid C favoured", "175 to 475 °C": "no growth of CoSi2, with solid SiC favoured", "500 to 600 °C": "no growth of CoSi2, with solid C favoured", "625 to 650 °C": "self-limited growth, with solid C favoured"}, "°C": [100, 150, 200, 250, 300, 350, 400], "Co in a cycle": [0, 0, 0, 0, 0, 0, 0], "Si in a cycle": [0, 0, 0, 0, 0, 0, 0], "Co from the precursor alone, with no sink for its carbon": [0, 0, 0, 0, 0, 0, 0], "Co from the precursor alone, if its residues can form solids, and its carbon graphite, with no barrier": [0, 0, 0, 0, 0, 0, 0], "C left in broken ligands by its first dose": [22, 20, 12, 7.9, 8.8, 8.7, 8.4], "at_400_°C_where_the_cycles_give_no_growth": {"left_on_each_nm2": {"Si*": 15, "O*": 4.8, "CH2CCC*": 1.6, "C2*": 0.77}, "most_limiting_step": "Co(acac)2* → Co(acac)* + acac*, in the dose and purge of Co(acac)2. Its barrier on the bare face is 0.90 eV. Made ten times faster both ways, it raises the growth a few cycles later from 1.1e-07 to 1.1e-06, the most of 31 tried that pile up no residue. Over the last 20 of 200 more cycles the mean growth is 3.2e-07 with that haste, and 3.2e-08 without."}}, "RPBE": {"outcomes": {"50 to 650 °C": "no growth of CoSi2"}, "°C": [100, 150, 200, 250, 300, 350, 400], "Co in a cycle": [0, 0, 0, 0, 0, 0, 0], "Si in a cycle": [0.009, 0, 0, 0, 0, 0, 0], "Co from the precursor alone, with no sink for its carbon": [0, 0, 0, 0, 0, 0, 0], "Co from the precursor alone, if its residues can form solids, and its carbon graphite, with no barrier": [0, 0, 0, 0, 0, 0, 0], "still_changing_in_the_last_cycle": "100 to 125 °C", "C left in broken ligands by its first dose": [0.0076, 0.0057, 0, 0, 0, 0, 0], "at_400_°C_where_the_cycles_give_no_growth": {"left_on_each_nm2": {"Si*": 15, "O*": 0.38, "C2*": 0.12}}}, "rev-vdW-DF2, if every adsorbate crowds every other": {"50 to 125 °C": "no growth of CoSi2, with solid C favoured", "150 to 250 °C": "no growth of CoSi2, with solid SiO2 favoured", "275 to 300 °C": "no growth of CoSi2, with solid C favoured", "325 to 350 °C": "no growth of CoSi2, with solid SiO2 favoured", "375 to 475 °C": "no growth of CoSi2, with solid C favoured", "500 to 650 °C": "no growth of CoSi2, with solid SiO2 favoured"}}, "one_simulated_cycle": {"about": "Cycle 100 of rev-vdW-DF2's simulation at 400 °C, on each nm². Only the largest amounts are given.", "doses": [{"dose": "Co(acac)2", "gases_given_off_less_taken_up": {}, "left_after_its_purge": {"Si*": 15, "O*": 4.2, "CH2CCC*": 1.7, "C2*": 1.0}, "change_in_solids": {}}, {"dose": "SiH4", "gases_given_off_less_taken_up": {}, "left_after_its_purge": {"Si*": 15, "O*": 4.2, "CH2CCC*": 1.7, "C2*": 1.0}, "change_in_solids": {}}]}, "simulated_window_up_to_400_°C": {"rev-vdW-DF2": "none", "r²SCAN+rVV10": "none", "optB88-vdW": "none", "RPBE": "none", "agreement": "No functional has one.", "rev-vdW-DF2, if every adsorbate crowds every other": "none"}}